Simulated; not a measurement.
{"property": "capture of carriers at a defect's level", "host": "SiGe, ordered as zinc blende (the real alloy is random)", "formula": "SiGe", "space_group": "F-43m", "defect": "Sn on a site of Ge next to an interstitial F", "symbol": "Sn_Ge–F_i", "level": "(+1/0)", "method": "Every value is calculated by DFT, and not measured, in our plane-wave PAW DFT code. Each is under its method's name: the screened hybrid HSE06; DD-r²SCAN, which is r²SCAN with a share of 1/ε∞ = 0.081 of unscreened exact exchange; the middle-range hybrid HISS; or plain r²SCAN, whose gap is too narrow. The cell has 216 sites, on r²SCAN's lattice, with a shifted 2×2×2 k-mesh and smooth cutoffs centred on 510 eV (HSE06 and HISS) and 570 eV (DD-r²SCAN and r²SCAN). The defect's runs and the band edges take large frozen cores for Ge. Each charge's start came from a search of many sites, shapes and spins in r²SCAN and HSE06, on an earlier build. HSE06 relaxed those starts. To find two states that a downhill path joins, one charge's structure is then given the other charge and relaxed. Each method relaxed both states at those spins, and followed each along the line through the minima, with closed shells kept unpolarised. Lower electronic states were searched for at both minima's structures, and not at the other points. The points take a looser SCF tolerance than the default, which moved a test's energy by under 0.2 meV. Where the carrier leaves its orbital on the defect, the difference of the two curves is extended as a straight line. Levels have Kumagai and Oba's correction (Phys. Rev. B 89, 195205), and count from that method's own band edges. Cross-sections follow Alkauskas, Yan and Van de Walle (Phys. Rev. B 90, 075202), on each method's anharmonic curves. All take HSE06's electron–phonon coupling with the bands within 26 meV of the edge, uncorrected for the cell's charge, and a point charge's Sommerfeld factor at HSE06's harmonic mean mass. That analysis is by our own code. There is no spin–orbit coupling, dispersion term, vibrational entropy or narrowing of the gap by vibrations.", "lab_check": {"result": "This kind missed most of the marks that were set before it was compared with measurements. Only its levels passed. The figures are HSE06's, mostly for Si, Ge and GaN, and no gate oxide or silicon nitride was checked.", "levels": "Passed in HSE06 and DD-r²SCAN, and missed in the other two. 55 of 57 were found, and missed by 0.13 eV on average (10% of the gap), and by up to 0.67. DD-r²SCAN's missed by 0.13, HISS's by 0.18 and r²SCAN's by 0.28. Differences within a host missed by 0.14 eV, which is 90% of their mean size, though those over 0.2 eV had the right sign in 93% of pairs. The only three in oxides (Ga₂O₃ and ZnO) were all about 0.4 eV too shallow (34 to 71% of their depth). HSE06's gaps of GaN and AlN are 8% too narrow, and the other hybrids' 5 to 16% too wide. Oxides' gaps may be further off.", "relaxation_energies": "Missed. 20 were too large by 0.17 eV on average (53% of the measured mean), as an offset and not a factor, and the other hybrids' were larger still. In GaN about 0.07 eV of that comes from how the measured ones are defined. Changes within a host were good to 28%, and those over 0.1 eV had the right sign in 96% of pairs. Ten phonon energies were 37% too low, largely as they leave out the ions beyond the cell.", "light": "Missed. All 16 energies were too low, by 0.45 eV on average (17%; DD-r²SCAN's missed by 12% and HISS's by 11%) and by up to 1.3 in ZnO, though changes over 0.2 eV within a host all had the right sign. Ten widths in GaN were within 11% on average, but their order was unreliable.", "cross_sections": "Missed badly. 30 of 44 got a value. The 16 that release under three times their relaxation energy were off by a median factor of 10, and by up to 10⁵. The other 14 were off by a median factor of about 6,000, and by up to 10¹⁰ or more, nearly all too low, as were all 7 at attractive centres.", "barriers": "Missed. The cross-sections' own had a value for only 11, which missed by 0.02 eV on average, or as much as their size. Of the 16 classical barriers on the curves, 8 were under 0.1 eV, and the rest were 0.12 to 2.3 eV. So a high barrier or a small cross-section here doesn't show that the real capture is slow."}, "known_error": "A random sample, of 69 levels of 25 defects, was repeated in HSE06 in a cell about twice as large, at one k-point. In gaps over 2 eV the levels moved by 0.3% of the gap on average, the relaxation energies by 1.5% of their mean and the barriers by 5% of theirs. In narrower gaps those were 1.3%, 7% and 27%, the last mostly in a few cases. Cross-sections typically moved under twofold, but at worst by over 10⁵ (in Ge). By the later, fuller set of those repeats, about one in nine distances between the minima, and one in seven Huang–Rhys factors, moved by 10% or more. Searching 26 crossings in all coordinates changed their barriers by about 20% of their mean, and lowered 5 by over 0.1 eV. In a small cell, VASP's HSE06 repeated 172 sums of the two relaxation energies to 0.3% of their mean in the wider gaps, and to 0.5% in the narrower. In one more it ended in another electronic state, and was 55% higher. A barrier that rests on an extended curve is rough. Searching 61 defects again, with three times the random moves, found a lower state at 7 of their 183 stable charges (4%).", "definitions": "Q is the mass-weighted distance along the straight line from the higher charge's minimum (x = 0) to the lower's (x = 1). A charge's relaxation energy is its energy at the other's structure above its own minimum. Its phonon energy is from the cell's curvature along Q about that minimum, and its Huang–Rhys factor counts the phonons in its relaxation. A barrier on the curves is the least classical energy at which the two states meet, with the carrier at its band's edge. Tunnelling or a crossing off the line can make a real activation energy far lower, and a repulsive centre's field adds to it. Marcus's is (released − λ)²/4λ, for the mean relaxation energy λ, where the two are within twofold. A capture is inverted if it releases more than the final charge's relaxation energy. Light's energies are vertical ones, between the level and that band's edge. They're given where they lie in the gap and both charges keep the carrier on the defect, and don't show that it glows. A width is at half height, for a Gaussian. It takes one vibration along the line for all those in the cell, and so is narrower than they would give wherever soft and stiff ones both take part. A cross-section is for direct capture by many phonons alone, into one final structure, and is the coefficient over √(3kT/m), with the density-of-states mass. It leaves out capture through excited or hydrogen-like states, other vibrations, Auger capture and light, so a real one can be far larger. The carrier is taken to be in its band, though many oxides trap holes by themselves. A host's atom between the sites, with an empty site beside it, has sometimes just swung aside by about 1 Å, with its bonds whole. A small v is a vacancy.", "notes_with_values_in_HSE06_unless_they_name_another_method": ["Some of these results are doubtful; see the notes after them."], "band_gap_eV": {"HSE06": 1.09, "DD-r²SCAN": 1.1, "HISS": 1.35, "r²SCAN": 0.77}, "level_above_valence_band_eV": {"HSE06": 0.92, "DD-r²SCAN": 0.9, "HISS": 1.17, "r²SCAN": 0.69}, "distance_between_the_minima_u½Å": {"HSE06": 3.29, "DD-r²SCAN": 3.41, "HISS": 2.82, "r²SCAN": 2.71}, "longest_move_of_an_atom_Å": {"HSE06": 0.3, "DD-r²SCAN": 0.36, "HISS": 0.22, "r²SCAN": 0.21}, "states": [{"charge": 1, "net_spin_μB": 0, "structure_in_HSE06": "One Sn lies 0.79 Å from a 4-fold site of Ge, with 1 F at 2.12 Å and 3 Si at 2.50 to 2.52 Å. One F lies between the sites, with 1 Si at 1.67 Å and 1 Sn at 2.12 Å. Those two atoms are 2.12 Å apart.", "relaxation_energy_eV": {"HSE06": 0.17, "DD-r²SCAN": 0.17, "HISS": 0.19, "r²SCAN": 0.13}, "phonon_energy_meV": {"HSE06": 12, "DD-r²SCAN": 12, "HISS": 15, "r²SCAN": 13}, "Huang_Rhys_factor": {"HSE06": 15.0, "DD-r²SCAN": 15.0, "HISS": 13.0, "r²SCAN": 11.0}}, {"charge": 0, "net_spin_μB": 1, "structure_in_HSE06": "One Sn lies between the sites, with 1 F at 2.26 Å and 3 Si at 2.51 Å. One F lies between the sites, with 1 Si at 1.64 Å and 1 Sn at 2.26 Å. A 4-fold site of Ge is empty, 1.03 Å from the Sn and 1.23 Å from the F. Those two atoms are 2.26 Å apart.", "relaxation_is_a_rough_one_from_an_extended_curve_in": "HSE06, DD-r²SCAN, HISS and r²SCAN", "relaxation_energy_eV": {"HSE06": 0.12, "DD-r²SCAN": 0.11, "HISS": 0.14, "r²SCAN": 0.07}, "phonon_energy_meV": {"HSE06": 11, "DD-r²SCAN": 10, "HISS": 13, "r²SCAN": 10}, "Huang_Rhys_factor": {"HSE06": 12.0, "DD-r²SCAN": 11.0, "HISS": 11.0, "r²SCAN": 7.1}}], "electron_capture": {"reaction": "Sn_Ge–F_i(+1) + e⁻ → Sn_Ge–F_i(0)", "centre": "attractive", "energy_released_eV": {"HSE06": 0.17, "DD-r²SCAN": 0.2, "HISS": 0.18, "r²SCAN": 0.08}, "barrier_rests_on_an_extended_curve_in": "HSE06, DD-r²SCAN, HISS and r²SCAN", "barrier_on_the_curves_eV": {"HSE06": 0.01, "DD-r²SCAN": 0.02, "HISS": 0.01, "r²SCAN": 0.0}, "Marcus's_barrier_eV": {"HSE06": 0.0, "DD-r²SCAN": 0.01, "HISS": 0.0, "r²SCAN": 0.0}, "absorbed_light_that_frees_the_carrier_eV": {"HSE06": 0.35, "DD-r²SCAN": 0.37, "HISS": 0.38, "r²SCAN": 0.22}, "no_cross_section": "No usable electron–phonon coupling was obtained."}, "hole_capture": {"reaction": "Sn_Ge–F_i(0) + h⁺ → Sn_Ge–F_i(+1)", "centre": "neutral", "energy_released_eV": {"HSE06": 0.92, "DD-r²SCAN": 0.9, "HISS": 1.17, "r²SCAN": 0.69}, "barrier_rests_on_an_extended_curve_in": "r²SCAN", "barrier_on_the_curves_eV": {"HSE06": "not found, as too few points count", "DD-r²SCAN": "not found, as too few points count", "HISS": "not found, as too few points count", "r²SCAN": 0.54}, "Marcus's_barrier_eV": {"HSE06": 0.99, "DD-r²SCAN": 0.99, "HISS": 1.52, "r²SCAN": 0.84}, "emitted_light_eV": {"HSE06": 0.75, "DD-r²SCAN": 0.73, "HISS": 0.97, "r²SCAN": 0.56}, "its_width_at_0_K_eV": {"HSE06": 0.11, "DD-r²SCAN": 0.1, "HISS": 0.13, "r²SCAN": 0.1}, "no_cross_section": "No usable electron–phonon coupling was obtained."}, "agreement_between_methods": {"the_level_lies": {"in the gap's upper half": "HSE06, DD-r²SCAN, HISS and r²SCAN"}, "the_electron's_capture_is": {"inverted": "HSE06, DD-r²SCAN, HISS and r²SCAN"}, "the_hole's_capture_is": {"inverted": "HSE06, DD-r²SCAN, HISS and r²SCAN"}, "range_of_λ_among_the_hybrids_as_percent_of_its_mean": 14}, "atoms_in_HSE06": {"orbital_that_takes_the_carrier": "By Löwdin's projections at x = 0.5 and one k-point, which can make like atoms differ, it has 30% on Sn1 (mostly p), and 14% on the half of the atoms that is furthest from the defect.", "bonds_and_near_distances_that_change_most_Å_from_+1_to_0": ["Sn1–F1 2.122 → 2.263", "Si1–F1 1.667 → 1.636", "Ge3–Si5 2.395 → 2.378", "Ge4–Si4 2.397 → 2.381", "Si4–Ge5 2.397 → 2.381", "Ge6–Si3 2.392 → 2.381"], "columns": "atom | place at x = 0, in Å from the defect's middle | move to x = 1, in Å | moments at x = 0 and 1, in μB", "nearest_atoms": ["F1 | 0.54 0.54 0.74 | 0.09 0.08 -0.28 | 0.00 0.02", "Sn1 | -0.54 -0.54 -0.74 | -0.14 -0.14 -0.12 | 0.00 0.25", "Si1 | 1.60 1.60 1.47 | -0.03 -0.03 -0.08 | 0.00 0.01", "Si2 | 1.42 -1.65 -1.83 | 0.00 0.01 0.01 | 0.00 0.05", "Si3 | -1.65 1.42 -1.83 | 0.01 0.00 0.01 | 0.00 0.05", "Si4 | -1.67 -1.68 1.20 | 0.03 0.03 0.05 | 0.00 0.05", "Ge1 | -0.07 2.81 2.64 | -0.01 -0.04 -0.03 | 0.00 0.00", "Ge2 | 2.82 -0.07 2.63 | -0.04 -0.01 -0.03 | 0.00 0.00", "Ge3 | 2.75 2.74 -0.27 | 0.03 0.03 0.01 | 0.00 0.00", "Ge4 | -2.88 -0.08 2.52 | -0.01 0.00 0.02 | 0.00 0.01", "Ge5 | -0.08 -2.89 2.52 | 0.00 -0.01 0.02 | 0.00 0.01", "Ge6 | -2.89 2.71 -0.24 | 0.00 0.01 -0.01 | 0.00 0.01", "Si5 | 4.11 4.11 1.15 | 0.02 0.02 0.00 | 0.00 0.00"]}, "curves_in_HSE06": {"columns": "x | Q in u½Å | the cell's energy in eV above its own minimum, of Sn_Ge–F_i(+1) | of Sn_Ge–F_i(0). Brackets mark a point that the curve leaves out, as one charge's electrons are changing their state there or before it, and a dash one that wasn't obtained.", "points": ["-3.59 | -11.81 | 2.580 | –", "-2.62 | -8.62 | 1.391 | –", "-1.73 | -5.71 | 0.607 | –", "-0.88 | -2.89 | 0.151 | (0.322)", "0.00 | 0.00 | 0.000 | (0.116)", "0.25 | 0.82 | 0.011 | 0.071", "0.50 | 1.65 | 0.045 | 0.034", "0.75 | 2.47 | 0.100 | 0.009", "1.00 | 3.29 | 0.175 | 0.000", "1.98 | 6.53 | 0.668 | 0.171", "2.79 | 9.19 | 1.339 | 0.641", "3.55 | 11.69 | 2.233 | 1.420", "4.34 | 14.29 | (3.458) | 2.600"]}, "host_crystal": {"primitive_cell_Å": ["2.7734 -2.7734 0.0000", "-2.7734 0.0000 -2.7734", "2.7734 2.7734 0.0000"], "supercell_matrix": [[3, 6, 3], [3, 0, 3], [3, 0, -3]], "nearest_image_Å": 16.6, "means_over_directions_in_HSE06": {"optical_permittivity": 12.37, "static_permittivity": 12.4}, "masses_of_one_band_and_valley_in_HSE06": {"electron": {"density_of_states": 0.33, "harmonic_mean": 0.26}, "hole": {"density_of_states": 0.46, "harmonic_mean": 0.16}}}, "notes_on_the_results": {"notes_with_values_in_HSE06_unless_they_name_another_method": ["This Sn_Ge–F_i(0) lies 0.22 eV above the lowest that was found at that charge, and so is metastable. The level between the two charges' lowest states is at 0.70 eV from the valence band's edge.", "In Sn_Ge–F_i(0), Sn has left its site.", "Sn_Ge–F_i(0) is never the lowest charge (a negative U), by at least 0.31 eV: +1 and -1 are equal at 0.39 eV from the valence band's edge."]}, "run_times": ["HSE06 relaxation and search for lower electronic states in our DFT code, 4 runs (217 atoms): 57 to 90 s each on one H100.", "HSE06 in our DFT code: both charges' relaxations, the points of both curves, and the searches for lower electronic states (217 atoms): 616 s on one H100.", "HSE06 relaxation of the perfect supercell, and band edges in the primitive cell, in our DFT code (216 atoms): 23 s on one H200.", "HSE06 electron–phonon couplings with the band edges in our DFT code (217 atoms): 265 s on one H100.", "DD-r²SCAN in our DFT code: both charges' relaxations, the points of both curves, and the searches for lower electronic states (217 atoms): 967 s on one H100.", "DD-r²SCAN relaxation of the perfect supercell, and band edges in the primitive cell, in our DFT code (216 atoms): 24 s on one H200.", "HISS in our DFT code: both charges' relaxations, the points of both curves, and the searches for lower electronic states (217 atoms): 601 s on one H100.", "HISS relaxation of the perfect supercell, and band edges in the primitive cell, in our DFT code (216 atoms): 33 s on one H100.", "r²SCAN in our DFT code: both charges' relaxations, the points of both curves, and the searches for lower electronic states (217 atoms): 6,493 s on 32 vCPUs (AMD EPYC 9755).", "r²SCAN relaxation of the perfect supercell, and band edges in the primitive cell, in our DFT code (216 atoms): 63 s on 32 vCPUs (AMD EPYC)."]}